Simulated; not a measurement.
{"formula": "CaCl2·2H2O", "space_group": "Pbcn", "property": "electronic permittivity and Born charges", "method": {"name": "HSE06 perturbation theory, with the ions held, on the structure from r²SCAN+rVV10", "program": "dft", "known_error": "In our tests of HSE06 on 19 crystals without moments, the electronic permittivity was typically 2% from the measured one, and at worst 35% too low, but no tested crystal was molecular or hydrogen-bonded."}, "notes": ["The indices and the reflectance, at normal incidence, hold well below the gap and above the vibrations, and the polarisability is by Clausius and Mossotti's relation. A single permittivity is a mean over directions, and the single index and the reflectance follow from the mean electronic permittivity. The principal indices are listed lowest first, and the birefringence is their spread.", "Tensors have x along a and y in the plane of a and b, and a Born tensor is that of the atom at its site's listed position, with a row for each direction of the field. An element's sites are numbered in the structure's order.", "The structure's stability wasn't tested in HSE06.", "The remaining notes are on the crystal's structure and ground state.", "A real form can lie above another if it is made at high pressure or temperature. DFT can also misrank two forms, as r²SCAN puts rutile above anatase, and hcp Co above bcc.", "The gap in r²SCAN+rVV10 is typically 20 to 30% too narrow, by our tests."], "caution": "The crystal's structure or ground state is in some doubt; see the notes after the results.", "values": {"electronic_permittivity": 2.42, "refractive_index": 1.56, "principal_refractive_indices": [1.552, 1.556, 1.559], "birefringence": 0.008, "reflectance_below_the_gap": 0.047, "electronic_polarisability_Å3_per_formula_unit": 9.72, "electronic_permittivity_tensor": [[2.41, 0, 0], [0, 2.43, 0], [0, 0, 2.42]], "born_charges_e": [{"site": "Ca", "mean": 2.3, "tensor": [[2.36, 0, 0.15], [0, 2.3, 0], [0.1, 0, 2.24]]}, {"site": "O", "mean": -1.14, "tensor": [[-1.19, -0.18, -0.01], [-0.2, -1.0, 0.09], [-0.02, 0.17, -1.22]]}, {"site": "H1", "mean": 0.56, "tensor": [[0.79, 0.32, -0.13], [0.31, 0.61, -0.02], [-0.12, -0.03, 0.29]]}, {"site": "H2", "mean": 0.56, "tensor": [[0.31, 0.03, 0.14], [0.03, 0.47, 0.19], [0.15, 0.27, 0.91]]}, {"site": "Cl", "mean": -1.14, "tensor": [[-1.09, -0.18, 0.03], [-0.2, -1.23, -0.11], [0.01, -0.14, -1.1]]}]}, "structure": {"cell": {"a": 5.85, "b": 7.326, "c": 11.83}, "sites": [["Ca", "4c", 0, 0.2389, 0.25], ["O", "8d", 0.2258, 0.2809, 0.611], ["H", "8d", 0.0795, 0.2172, 0.6123], ["H", "8d", 0.2695, 0.1508, 0.0405], ["Cl", "8d", 0.218, 0.0337, 0.8693]], "relaxed_in": "r²SCAN+rVV10", "starting_structure": "a measured one from the Crystallography Open Database"}, "ground_state": {"method": "r²SCAN+rVV10", "program": "dft", "energy_above_hull_meV_per_atom": 18, "magnetic_order": "none"}, "notes_on_the_results": {"notes": ["Light that passes straight through the layers has indices of 1.552 and 1.559, which differ by 0.008.", "The remaining notes are on the crystal's structure and ground state.", "The crystal lies 18 meV per atom above another structure of this formula, one built by analogy with a form of SrO₂H₄Cl₂, in space group C2/c."]}, "run_times": {"this_property": ["HSE06 single point (36 atoms, 8 k-points): 17 s on 16 vCPUs (AMD EPYC).", "HSE06 DFPT permittivity and Born charges with their ground state (36 atoms, 8 k-points, further k-points of its own for the field's response): 53 s on 32 vCPUs (AMD EPYC).", "Together these used 33 vCPU-minutes."]}}